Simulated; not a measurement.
{"material": "amorphous SiO₂/largely crystalline HfO₂ with an oxide layer of 50% Ag and 50% Tl", "family": "dipole layers between amorphous silica and largely crystalline hafnia", "design": {"dopant": "Ag", "codopant": "Tl", "share": 50}, "added_cations_1e14_per_cm2": {"Ag": 3.63, "Tl": 3.63}, "method": "Learned potentials made this structure. NEP89 quenched the two films, and PET-MAD relaxed them, and then, with every mass set to 25 u, melted the middle of the stack at 5000 K, held it at 3200 K for 4.5 ps, cooled it to 1400 K in 9 ps and then to 100 K, and relaxed it. r²SCAN at 500 eV (PAW, Γ point, dipole correction) then relaxed it for up to 12 steps, towards 0.12 eV/Å. Atoms tagged 0 stayed where the potentials put them, and those tagged 2 moved as one body. The undoped stacks' and crystalline oxides' values were calculated beforehand in the DFT code, with the same PAW files. A threshold shift is the vacuum step of a blank, which is the same stack with a layer of HfO₂, less this stack's.", "check_against_measurements": "This method missed its check: for six elements, differences between mean shifts were 0.32 V off, where 0.25 was allowed and predicting no change gives 0.44. That supports a large change's direction, and not its size. The other quantities are unchecked. No measured shift was compared for Ag. No measured shift was compared for Tl.", "limits": "There is no silicon channel, gate metal or fixed charge, and the layer was put at the interface by hand. The potentials have no explicit long-range electrostatics. PET-MAD's energies favour large dipoles more than r²SCAN's do, so it probably exaggerates differences between layers. The slab's free faces can set its gap. The melt's height is fixed by an assumed volume for each oxide, which the added thickness mostly repeats.", "note": "This is one small glass. Its step scatters from glass to glass by 0.6 to 1.2 V, depending on the layer, so only the mean of many is a prediction. A state's shares are as the DFT code divides it among the atoms, and another division would give other shares.", "zero_of_the_shifts": "The blank only adds HfO₂ to HfO₂, which should shift nothing, yet its vacuum step lies 0.26 ± 0.05 V from that of the stack with no layer, for an unknown cause. So the zero of these shifts is unsure by about that much, and those from the blank were mostly more negative than the measured ones.", "threshold_shift_of_all_cells_V": {"mean": -0.949, "standard_error": 0.081, "cells": 123, "mean_from_the_stack_with_no_layer": -0.672}, "r2SCAN": {"vacuum_step_hafnia_less_silica_eV": 0.955, "slab_gap_eV": 2.478, "highest_filled_state_shares": {"O": 0.57, "Si": 0.0, "Hf": 0.04, "Ag": 0.14, "Tl": 0.25}, "lowest_empty_state_shares": {"O": 0.58, "Si": 0.17, "Hf": 0.0, "Ag": 0.24, "Tl": 0.01}, "threshold_shift_V": -2.958, "largest_force_left_eV_per_angstrom": 0.097, "dopants": {"Ag": {"effective_coordination_number": 3.18, "oxygen_bond_angstrom": 2.263, "share_of_its_oxygens_on_Si": 0.75, "share_of_its_oxygens_on_Hf": 0.42}, "Tl": {"effective_coordination_number": 3.43, "oxygen_bond_angstrom": 2.635, "share_of_its_oxygens_on_Si": 0.13, "share_of_its_oxygens_on_Hf": 0.93}}, "Si_O_Si_bridges": 45, "oxygens_on_one_Si": 6, "O_O_bonds": 0}, "structure_from_the_learned_potentials": {"cell_angstrom": [10.5, 10.5, 30.0], "elements": "O O Si O Si Si Si O O O O Si O O O O O O O Si O Si O Si O Si Si O O Si O Si O O O O O Si O O Si O Si Si O O Si O O O O Si Si O O O Si O Si O O O O O O O O Si O Si Si O Hf O O Hf O Hf O O Hf O Hf O O O O O Hf Hf O O Hf O O O O Hf O O Hf O O O O O O O Hf Hf O O O O Hf O Hf O Hf Hf O O Hf Hf Hf O O Hf O O Hf O Hf O O O O Hf O Hf O O O O Ag Tl Ag O Tl O O Tl O Ag Ag Tl", "tags": "011100011011011010010101011011011011110001000101111110110001100010011101221111111222212112211211212112111122122121222221122211212222211122112121111111111111", "positions_angstrom": [[1.367, 3.552, 9.414], [2.024, 5.605, 10.916], [6.756, 5.058, 9.956], [2.822, 3.676, 14.35], [2.68, 0.043, 7.618], [1.785, 3.06, 7.917], [7.221, 2.867, 6.302], [6.504, 1.018, 11.334], [8.992, 10.456, 11.135], [1.906, 1.447, 7.85], [6.958, 0.763, 13.906], [2.365, 6.302, 12.354], [5.672, 4.278, 9.006], [5.412, 7.53, 13.148], [3.816, 5.675, 12.699], [3.459, 10.0, 8.964], [1.308, 2.771, 16.418], [0.466, 3.497, 6.992], [2.461, 7.602, 8.944], [1.631, 4.041, 15.47], [6.526, 1.433, 5.901], [5.283, 8.812, 12.196], [8.234, 2.994, 7.654], [7.412, 10.25, 10.875], [9.153, 5.465, 6.925], [5.374, 6.045, 12.482], [7.81, 2.017, 14.529], [6.089, 9.77, 7.135], [2.609, 1.211, 13.422], [5.791, 1.031, 12.827], [8.081, 5.749, 9.243], [10.283, 9.504, 11.128], [0.369, 3.82, 11.909], [5.876, 3.805, 6.515], [10.155, 8.158, 12.062], [4.125, 8.581, 11.056], [5.846, 6.071, 10.906], [1.662, 4.008, 10.931], [10.291, 7.312, 8.238], [7.688, 7.738, 7.713], [4.943, 3.433, 7.826], [0.762, 8.992, 14.538], [8.811, 6.591, 8.045], [9.366, 3.856, 6.772], [3.839, 0.305, 6.471], [2.297, 7.904, 12.547], [5.399, 0.698, 6.867], [2.869, 3.167, 11.644], [8.991, 5.328, 12.922], [6.388, 5.066, 13.258], [1.118, 5.925, 13.309], [10.484, 4.774, 13.191], [7.714, 4.365, 12.612], [5.242, 8.067, 8.925], [7.44, 4.076, 11.042], [0.184, 4.093, 14.633], [3.756, 8.474, 9.496], [8.5, 3.417, 5.383], [6.584, 8.789, 8.302], [4.906, 2.365, 13.055], [6.8, 8.978, 11.664], [1.533, 9.385, 7.322], [3.312, 3.668, 7.615], [7.314, 9.8, 9.351], [4.848, 10.188, 12.919], [0.505, 9.265, 9.715], [5.182, 1.82, 8.058], [0.937, 8.685, 13.015], [8.084, 2.954, 13.238], [3.274, 2.631, 13.186], [1.046, 8.33, 8.501], [0.95, 10.127, 12.104], [8.412, 9.539, 23.083], [4.914, 0.474, 24.61], [1.29, 6.845, 20.165], [10.03, 1.789, 16.975], [1.363, 9.32, 20.904], [8.89, 5.318, 18.231], [8.559, 9.356, 20.974], [4.723, 9.245, 20.892], [1.167, 0.041, 19.174], [10.159, 5.407, 22.801], [1.407, 4.288, 23.087], [3.162, 0.151, 22.798], [3.16, 5.398, 22.792], [10.087, 9.123, 18.9], [10.162, 0.156, 22.79], [2.067, 5.295, 16.351], [1.775, 5.64, 18.427], [6.661, 6.874, 24.183], [1.409, 0.473, 24.611], [8.797, 6.462, 19.94], [5.074, 0.023, 19.292], [1.407, 2.915, 24.561], [9.256, 1.574, 15.08], [1.474, 4.1, 21.084], [4.906, 2.916, 24.565], [10.375, 3.002, 20.412], [3.159, 2.872, 22.605], [10.449, 6.378, 17.612], [6.483, 3.011, 20.496], [8.408, 5.726, 24.617], [6.458, 3.783, 18.655], [3.353, 6.945, 18.772], [3.021, 4.07, 18.746], [4.697, 1.712, 20.346], [10.16, 8.13, 22.604], [6.66, 8.128, 22.6], [8.324, 10.222, 19.165], [10.161, 6.877, 24.189], [4.911, 5.725, 24.606], [6.608, 9.303, 18.706], [10.162, 2.88, 22.603], [1.684, 1.725, 20.141], [3.161, 6.871, 24.18], [3.161, 8.124, 22.596], [10.162, 1.623, 24.185], [6.662, 0.155, 22.793], [6.662, 1.621, 24.188], [3.188, 3.11, 20.462], [8.787, 3.319, 17.45], [8.412, 0.473, 24.611], [1.41, 9.538, 23.082], [3.161, 1.621, 24.189], [10.071, 7.842, 20.503], [4.91, 4.206, 21.007], [8.41, 8.168, 24.556], [3.018, 8.154, 20.317], [4.91, 8.166, 24.554], [8.413, 2.915, 24.558], [4.91, 4.283, 23.086], [6.662, 5.403, 22.795], [8.411, 4.29, 23.088], [7.033, 1.266, 19.579], [5.153, 1.142, 17.545], [9.889, 1.329, 19.223], [1.413, 8.167, 24.555], [4.912, 9.537, 23.082], [8.266, 0.661, 17.275], [6.9, 2.211, 17.476], [1.413, 5.726, 24.612], [0.957, 0.343, 17.235], [6.656, 2.876, 22.608], [8.429, 3.693, 20.839], [0.499, 1.3, 13.875], [5.18, 5.472, 16.999], [2.861, 0.561, 11.143], [7.526, 6.242, 17.215], [6.32, 6.993, 20.246], [0.18, 4.267, 18.956], [3.104, 9.786, 18.944], [7.534, 8.326, 16.141], [6.829, 2.733, 15.566], [0.277, 7.722, 16.106], [3.312, 2.214, 17.266], [2.901, 10.092, 15.714]]}, "structure_after_r2SCAN": {"cell_angstrom": [10.5, 10.5, 30.0], "elements": "O O Si O Si Si Si O O O O Si O O O O O O O Si O Si O Si O Si Si O O Si O Si O O O O O Si O O Si O Si Si O O Si O O O O Si Si O O O Si O Si O O O O O O O O Si O Si Si O Hf O O Hf O Hf O O Hf O Hf O O O O O Hf Hf O O Hf O O O O Hf O O Hf O O O O O O O Hf Hf O O O O Hf O Hf O Hf Hf O O Hf Hf Hf O O Hf O O Hf O Hf O O O O Hf O Hf O O O O Ag Tl Ag O Tl O O Tl O Ag Ag Tl", "tags": "011100011011011010010101011011011011110001000101111110110001100010011101221111111222212112211211212112111122122121222221122211212222211122112121111111111111", "positions_angstrom": [[1.367, 3.552, 9.414], [2.033, 5.482, 10.986], [6.788, 5.002, 10.0], [2.797, 3.41, 14.404], [2.68, 0.043, 7.618], [1.785, 3.06, 7.917], [7.221, 2.867, 6.302], [6.502, 0.898, 11.369], [8.975, 10.239, 11.209], [1.906, 1.447, 7.85], [6.978, 0.55, 13.896], [2.385, 6.108, 12.452], [5.672, 4.278, 9.006], [5.357, 7.41, 13.155], [3.843, 5.482, 12.758], [3.459, 10.0, 8.964], [1.265, 2.239, 16.379], [0.466, 3.497, 6.992], [2.461, 7.602, 8.944], [1.606, 3.597, 15.564], [6.526, 1.433, 5.901], [5.239, 8.685, 12.2], [8.234, 2.994, 7.654], [7.396, 10.126, 10.911], [9.153, 5.465, 6.925], [5.38, 5.913, 12.527], [7.779, 1.77, 14.65], [6.089, 9.77, 7.135], [2.547, 1.02, 13.357], [5.789, 0.883, 12.866], [8.081, 5.749, 9.243], [10.275, 9.3, 11.165], [0.373, 3.651, 11.926], [5.876, 3.805, 6.515], [10.167, 7.856, 11.939], [4.059, 8.494, 11.064], [5.849, 5.976, 10.948], [1.671, 3.889, 10.969], [10.291, 7.312, 8.238], [7.688, 7.738, 7.713], [4.943, 3.433, 7.826], [0.522, 8.482, 14.6], [8.811, 6.591, 8.045], [9.366, 3.856, 6.772], [3.839, 0.305, 6.471], [2.283, 7.702, 12.651], [5.399, 0.698, 6.867], [2.874, 3.029, 11.654], [9.033, 5.116, 13.032], [6.414, 4.966, 13.302], [1.153, 5.677, 13.402], [10.518, 4.526, 13.276], [7.724, 4.212, 12.698], [5.242, 8.067, 8.925], [7.489, 4.014, 11.086], [0.193, 3.784, 14.685], [3.756, 8.474, 9.496], [8.5, 3.417, 5.383], [6.584, 8.789, 8.302], [4.886, 2.201, 13.092], [6.733, 8.822, 11.598], [1.533, 9.385, 7.322], [3.312, 3.668, 7.615], [7.314, 9.8, 9.351], [4.833, 10.055, 12.926], [0.505, 9.265, 9.715], [5.182, 1.82, 8.058], [0.832, 8.35, 13.075], [7.98, 2.808, 13.399], [3.248, 2.431, 13.194], [1.046, 8.33, 8.501], [0.865, 9.847, 12.255], [8.381, 8.846, 23.267], [4.883, -0.219, 24.794], [1.245, 6.202, 20.326], [9.987, 1.263, 17.166], [1.324, 8.669, 21.074], [8.898, 4.716, 18.436], [8.533, 8.721, 21.122], [4.699, 8.58, 21.04], [1.136, -0.591, 19.358], [10.128, 4.714, 22.985], [1.376, 3.594, 23.271], [3.131, -0.542, 22.982], [3.129, 4.705, 22.976], [10.072, 8.503, 19.05], [10.131, -0.537, 22.974], [2.04, 4.767, 16.551], [1.746, 4.988, 18.637], [6.63, 6.181, 24.367], [1.378, -0.22, 24.795], [8.796, 5.82, 20.143], [5.036, -0.649, 19.432], [1.376, 2.222, 24.745], [9.213, 1.298, 15.212], [1.442, 3.45, 21.249], [4.875, 2.223, 24.749], [10.344, 2.347, 20.602], [3.128, 2.179, 22.789], [10.432, 5.784, 17.777], [6.444, 2.328, 20.674], [8.377, 5.033, 24.801], [6.333, 3.079, 18.83], [3.36, 6.249, 19.014], [2.956, 3.378, 18.912], [4.648, 1.029, 20.494], [10.129, 7.436, 22.788], [6.629, 7.435, 22.784], [8.301, 9.584, 19.313], [10.13, 6.184, 24.373], [4.88, 5.032, 24.79], [6.598, 8.662, 18.82], [10.131, 2.187, 22.787], [1.639, 1.06, 20.359], [3.13, 6.178, 24.364], [3.13, 7.431, 22.78], [10.131, 0.93, 24.369], [6.631, -0.538, 22.977], [6.63, 0.928, 24.372], [3.158, 2.442, 20.655], [8.707, 2.725, 17.663], [8.381, -0.22, 24.795], [1.38, 8.845, 23.266], [3.13, 0.928, 24.373], [10.049, 7.227, 20.684], [4.874, 3.519, 21.187], [8.379, 7.475, 24.74], [2.99, 7.5, 20.507], [4.879, 7.473, 24.738], [8.382, 2.222, 24.743], [4.879, 3.59, 23.27], [6.63, 4.71, 22.979], [8.38, 3.597, 23.272], [6.994, 0.605, 19.714], [5.097, 0.489, 17.676], [9.853, 0.701, 19.391], [1.382, 7.474, 24.739], [4.881, 8.844, 23.266], [8.287, 0.077, 17.394], [6.845, 1.575, 17.626], [1.382, 5.032, 24.796], [0.967, -0.156, 17.418], [6.625, 2.183, 22.792], [8.396, 3.018, 20.994], [0.501, 0.948, 14.071], [5.111, 4.829, 17.281], [2.766, 0.322, 11.237], [7.496, 5.582, 17.429], [6.29, 6.317, 20.465], [0.162, 3.576, 19.085], [3.061, 9.118, 19.089], [7.544, 7.618, 16.336], [6.755, 2.294, 15.76], [0.169, 7.144, 16.215], [3.271, 1.65, 17.367], [2.768, 9.533, 15.944]]}, "run_times": ["melt and quench of 2 cells with the learned potential PET-MAD, 64 runs (156 atoms): 1,989 to 6,281 s each on 4 vCPUs (AMD EPYC, Intel Xeon).", "r²SCAN relaxation, 124 runs (156 atoms): 122 to 889 s each on 16 vCPUs (AMD EPYC, Intel Xeon).", "HSE06 single point, 4 runs (156 atoms): 450 to 810 s each on 16 vCPUs (AMD EPYC, Intel Xeon)."]}